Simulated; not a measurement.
{"material": "amorphous Zr₉₀Hf₁₀ oxide", "nominal_atomic_percent": {"Hf": 3.33, "O": 66.67, "Zr": 30.0}, "how_its_cells_were_made": "The learned potential PET-MAD-S 1.6 cooled 6 melts of about 100 atoms (starting temperature 3600 to 4200 K) at 78 to 280 K/ps, with its pressure corrected to DFT's, to 45% of their starting temperature, and then to 300 K in a few ps. VASP, in r²SCAN+rVV10 without spin, then relaxed each glass's atoms and volume at 0 K. Springs kept the hot anions from pairing. So fast a quench leaves more disorder than a real glass has, and the composition may really crystallise or unmix.", "cell": "Number 1 of 6. One cell's values scatter about the glass's.", "atoms_in_the_cell": {"Hf": 3, "O": 66, "Zr": 30}, "structure": {"method": "A learned potential's quench, last relaxed in r²SCAN+rVV10 by our DFT code.", "cubic_cell_side_angstrom": 10.538, "positions_angstrom": {"Hf": [[5.79, 10.0, 4.17], [3.33, 8.62, 6.56], [2.62, 9.75, 9.58]], "O": [[4.38, 4.05, 1.89], [10.0, 6.43, 3.74], [4.62, 0.52, 2.74], [4.39, 0.67, 5.42], [6.19, 8.3, 0.01], [10.54, 2.95, 3.9], [10.04, 10.32, 3.7], [7.96, 5.97, 5.95], [1.12, 8.29, 9.34], [8.09, 3.1, 0.17], [5.99, 1.88, 0.99], [5.12, 4.67, 5.74], [4.78, 5.91, 8.93], [7.51, 10.38, 2.93], [10.39, 4.73, 5.77], [7.9, 7.02, 8.83], [4.18, 6.77, 1.14], [4.17, 8.82, 4.67], [9.93, 6.76, 10.43], [7.01, 0.66, 5.3], [3.27, 3.19, 6.96], [2.34, 5.23, 5.36], [9.93, 1.42, 1.74], [2.7, 1.22, 9.58], [2.4, 3.43, 0.36], [1.48, 1.1, 5.33], [8.24, 2.98, 2.95], [9.8, 4.75, 1.45], [0.35, 10.43, 10.33], [10.36, 6.94, 7.25], [2.43, 9.15, 0.99], [9.34, 0.77, 6.04], [6.62, 5.22, 0.67], [2.42, 6.9, 7.27], [4.96, 7.11, 6.62], [6.19, 2.03, 7.39], [2.01, 9.99, 7.5], [4.8, 6.46, 3.53], [0.23, 2.59, 10.11], [9.39, 9.51, 7.98], [7.02, 8.22, 4.56], [5.49, 8.79, 2.36], [7.51, 4.32, 8.51], [1.61, 8.52, 5.48], [2.13, 6.9, 3.24], [2.09, 9.77, 3.34], [4.49, 10.52, 0.09], [8.46, 9.97, 0.44], [4.1, 8.84, 8.51], [2.43, 4.84, 8.74], [1.59, 4.62, 2.57], [9.62, 8.44, 5.37], [8.28, 3.19, 5.51], [7.11, 5.34, 3.38], [3.12, 2.99, 4.28], [10.43, 8.43, 1.86], [6.86, 9.03, 7.37], [8.03, 7.54, 1.91], [7.06, 0.68, 9.47], [10.08, 4.82, 8.82], [0.55, 2.77, 7.31], [1.85, 6.07, 0.3], [2.11, 1.51, 2.02], [8.77, 1.97, 8.3], [5.79, 2.8, 3.89], [4.61, 3.23, 9.78]], "Zr": [[9.13, 3.73, 7.31], [0.64, 3.09, 1.58], [8.84, 8.61, 3.39], [0.5, 6.39, 1.79], [6.49, 3.51, 2.17], [1.88, 2.85, 8.87], [3.31, 4.98, 3.47], [6.5, 2.67, 9.34], [6.33, 10.18, 0.9], [5.82, 7.7, 8.73], [5.11, 2.56, 5.74], [6.2, 6.84, 1.87], [0.75, 6.7, 5.39], [3.75, 5.31, 7.17], [0.41, 10.08, 6.17], [6.16, 6.36, 5.09], [9.7, 8.75, 9.95], [3.0, 0.92, 3.93], [1.36, 3.21, 5.5], [0.74, 10.29, 1.91], [9.17, 1.33, 10.31], [8.98, 4.54, 4.13], [8.71, 1.35, 4.1], [3.73, 5.11, 0.07], [8.51, 5.2, 10.16], [0.99, 6.34, 8.91], [7.67, 0.45, 7.3], [8.5, 7.72, 6.95], [3.43, 8.32, 2.6], [3.87, 1.83, 0.76]]}}, "density": {"method": "The volume that VASP's r²SCAN+rVV10 gave after the learned potential's quench.", "known_error": "It was 4% from the measured density (root mean square) in 45 oxide glasses and dense films.", "g_per_cm3": 6.14}, "thermal_conductivity": {"method": "Calculated by the harmonic theory of Allen and Feldman, in r²SCAN+rVV10 without spin, by our plane-wave PAW DFT code. That relaxed the cell's atoms again at its volume, to 0.003 eV/Å, and found its force constants by perturbation theory, at 500 eV and Γ. They were interpolated to 4×4×4 wavevectors, with the long-ranged forces of the Born charges. A mode's diffusivity sums its couplings to the others by the heat flux, and we gave that sum's delta function a Gaussian's standard deviation of 1.2 meV, which is four spacings of the lower half of the modes. The modes have Bose–Einstein statistics, and the structure is frozen at every temperature. Anharmonicity, the long free paths of sound waves, any electrons' heat and a film's interfaces are left out.", "known_error": "It usually reads low, and it failed its check on films. For about 55 bulk oxide glasses at room temperature, it gave a median 0.8 of the measured value, and 0.65 to 1.1 for eight in ten. About a quarter of those were measured as diffusivities, which we multiplied by our own heat capacities. For 19 oxide and nitride films the median was 0.8 too, but that range was 0.5 to 1.6, and it predicted the changes between one laboratory's films no better than assuming none. In–Zn and In–Ga–Zn oxides read 0.45 to 0.75, and no oxide of Hf or Zr could be checked. Other temperatures are nearly unchecked, and the cold values can be much lower still, as Si₃N₄'s was at 100 K.", "cautions": ["Some of these results are doubtful; see the notes after them."], "at_300_k_w_per_m_k": 1.09, "along_x_y_and_z_at_300_k_w_per_m_k": [1.08, 1.11, 1.08], "by_temperature_w_per_m_k": {"100 K": 0.503, "150 K": 0.733, "200 K": 0.897, "250 K": 1.01, "300 K": 1.09, "400 K": 1.19, "500 K": 1.24, "600 K": 1.27}, "notes_on_the_results": {"cautions": ["In this cell, the Bragg reflections are near or over our limit for a glass, so there may be some crystalline order."]}}, "dielectric_response": {"method": "Perturbation theory in r²SCAN+rVV10 by our DFT code, on a shifted 2×2×2 mesh, with the ions' part from the harmonic modes at Γ. One soft mode can dominate that part in a cell.", "known_error": "These weren't themselves checked against measurements. In 356 oxide cells both constants were a median 2% above those of a method in VASP, whose static constant erred by about 25% against measured oxides. That one was 1.6 to 1.8 times too high for five of nine films with much La or Zr, and only 0.4 to 0.6 of the four highest measured constants, those of Nb₂O₅, SrTa₂O₆, LaLuO₃ and a bismuth borate.", "electronic_dielectric_constant": 4.93, "static_dielectric_constant": 29.7, "mean_born_charges_e": {"Hf": 5.17, "O": -2.62, "Zr": 5.25}}, "notes_on_the_results": {"remarks": ["2 of the 6 melts showed Bragg peaks at first, and ended amorphous only when cooled again, faster."]}, "run_times": ["r²SCAN+rVV10 relaxation, perturbation theory with a field and Allen–Feldman sums in our DFT code (99 atoms): 604 s on 16 vCPUs (AMD EPYC)."]}